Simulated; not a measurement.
{"formula": "Al1.958Dy0.042O3", "space_group": "R-3c", "property": "random alloy", "of": {"alloy": "(Al1-xDyx)2O3", "x": 0.021}, "method": {"name": "r²SCAN on a special quasirandom cell of 120 atoms, at 0 K and without the entropy of mixing; the gap is HSE06's without spin–orbit coupling, self-consistent on one k-point, plus what a dense mesh adds in the end members, and with degenerate band edges averaged", "program": "Our DFT code, and icet 4.0 for the arrangement"}, "notes": ["Real 4f levels can lie within the gap, and absorb light below it.", "In our tests two codes' mixing energies differed by up to 1.3 meV per atom, which here would be 0.16 eV in the interaction parameter.", "Holding 4f in the core leaves false steps in volume: in our tests on insulators it was about 2% too large with Pr or Nd and 1 to 2% too small with Dy to Tm, against about 0.5% too large with La, Y or Lu. So the end members' difference in size, and the mixing energy that comes from it, can be far off where that difference is small.", "The cell holds a single Dy atom, so it shows an isolated impurity and no clusters.", "The distances are means over each shared site's 6 nearest atoms.", "Dy is calculated as trivalent, with its 4f electrons held in the core, so their moment and levels are left out. Its PAW file is pslibrary's, regenerated with an added f projector that was set by agreement with VASP.", "Holding 4f in the core leaves false steps in formation energy from one lanthanide to the next. In our tests against measurement, and relative to La₂O₃, the sesquioxides in plain r²SCAN are bound too weakly by 0.4 eV for each Pr, 0.25 for Nd and 0.1 for Sm, and too strongly by up to 0.1 for Tb to Er and 0.2 for Tm. Gd's and Lu's, with 4f in the valence, are 0.15 and 0.2 too weak on that scale. The steps are smaller in alloys. A frozen 4f shell overstates the lanthanides' contraction. In our r²SCAN tests against measured cells, insulators' volumes were typically 2% too large with Pr or Nd and 1 to 2% too small with Dy to Tm, against 0.5% too large with Y, La or Lu."], "caution": "Some of these results are doubtful; see the notes after them.", "values": {"band_gap_eV": 7.86, "band_gap_with_spin_orbit_eV": null, "gap_type": null, "bowing_at_this_x_eV": null, "end_members_gaps_in_this_structure_eV": {"Al2O3": 8.1, "Dy2O3": 5.81}, "mixing_energy_meV_per_atom": 19.0, "interaction_parameter_eV_per_shared_site": 2.333, "formation_energy_eV_per_atom": -3.3, "density_g_per_cm3": 4.15, "volume_Å3_per_atom": 8.6, "volume_above_vegards_law_percent": 0.0, "mean_nearest_neighbour_distances_Å": {"Al–O": 1.92, "Dy–O": 2.19}}, "structure": {"cell": {"a": 4.786, "c": 13.012}, "sites": [[{"Al": 0.979, "Dy": 0.021}, "12c", 0, 0, 0.1474], ["O", "18e", 0.3056, 0, 0.25]], "relaxed_in": "r²SCAN", "starting_structure": "one between the relaxed Al2O3 and Dy2O3, both begun in the structure of Al2O3, which is a measured one from the Crystallography Open Database"}, "ground_state": {"method": "r²SCAN", "program": "our DFT code", "energy_above_hull_meV_per_atom": 24}, "notes_on_the_results": {"notes": ["Those differ slightly, which adds to the error of any difference between the runs, and can by itself fail a check.", "The valence top has only 42% of its weight at Γ, unlike an end member's, so the gap counts as neither direct nor indirect. It may be narrower in a larger cell.", "The gap with spin–orbit coupling isn't given, since our DFT code can't add it with the PAW data that hold the 4f electrons of Dy in the core.", "The bowing has no value, since a band edge is unlike the end members'. Taken as they stand, the gaps would give 9.68 eV.", "That figure is of the gap at Γ, which is 8.10 eV in Al2O3 and 6.01 in Dy2O3.", "Among measured and predicted phases the hull is of Al2O3 (R-3c) and Dy3Al5O12 (Ia-3d), and lies 5 meV per atom below the end members in this structure, from which the mixing energy is taken.", "The structure is the supercell's average, in Al2O3's symmetry, and the atoms lie up to 0.35 Å from its sites. A learned potential took the relaxation's first steps, and DFT finished it.", "The formation energy is relative to fcc Al, hcp Dy (taken without spin, though weak 5d moments would lower that metal by about 20 meV per atom in r²SCAN with 4f frozen) and O₂ molecules."], "on_the_method": {"known_error": "In our tests on 19 crystals other than halides to which it gave over 6 eV, HSE06 missed the measured gap, mostly an edge of absorption, by 0.65 eV on average, and was usually too narrow."}}, "run_times": {"this_property": ["Our DFT code, r²SCAN single point, 3 runs (10 atoms): from 3 s (100 k-points, spin-polarised) to 6 s (448 k-points) on 4 vCPUs, summing to 14 s.", "Our DFT code, r²SCAN relaxation (10 atoms, 100 k-points, 5 steps): 5 s on 4 vCPUs (Intel Xeon 6975P-C).", "Our DFT code, r²SCAN single point with band energies, 2 runs (10 atoms, 100 k-points): 2 s (bands at 3 k-points) and 6 s (bands at 101 k-points) on 4 vCPUs (Intel Xeon 6975P-C).", "The learned potential PET-OMat, first guess at the structure, which DFT may not use (10 atoms): 8 s on 4 vCPUs (AMD EPYC).", "Our DFT code, r²SCAN single point, 4 runs (10 atoms): from 5 s to 10 s (both of those: 4×4×4 k-mesh, spin-polarised) on 4 vCPUs (AMD EPYC), summing to 27 s.", "Our DFT code, r²SCAN relaxation, 3 runs (10 atoms): from 4 s (50 k-points, 2 steps) to 7 s (50 k-points, 7 steps) on 4 vCPUs (AMD EPYC), summing to 17 s.", "Our DFT code, r²SCAN relaxation (120 atoms, 2×2×2 k-mesh, 5 steps): 55 s on 16 vCPUs (Intel Xeon).", "Our DFT code, r²SCAN single point with band energies, 3 runs (10 atoms, 4×4×4 k-mesh): from 4 s (bands at 11 k-points) to 6 s (bands at 61 k-points) on 4 vCPUs (AMD EPYC), summing to 15 s.", "Our DFT code, r²SCAN single point with band energies (120 atoms, 1 k-point, bands at 4 k-points): 13 s on 16 vCPUs (Intel Xeon).", "The learned potential PET-OMat, relaxations of the shaken end members, with the choice of their supercell (120 atoms): 27 s on 4 vCPUs (Intel Xeon).", "Our DFT code, HSE06 single point with band energies, 2 runs (10 atoms, bands at 5 k-points): 10 s (4×4×4 k-mesh) and 14 s (12 k-points) on 16 vCPUs.", "Our DFT code, HSE06 single point with band energies, 2 runs (10 atoms, bands at 5 k-points): 22 s (12 k-points) and 62 s (50 k-points) on 16 vCPUs.", "icet and the learned potential PET-OMat, search for a special quasirandom structure, and its relaxation to start DFT from (120 atoms): 36 s on 4 vCPUs (Intel Xeon).", "Our DFT code, HSE06 single point with unfolded bands (120 atoms, 1 k-point, bands at 2 k-points): 3.9 min on 16 vCPUs (AMD EPYC).", "Together these used 2.0 vCPU-hours.", "Its runs, timed or not, include those on its pure end members."]}}